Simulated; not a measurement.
{"formula": "ZnSiN2", "space_group": "I-42d", "property": "piezoelectric response", "method": {"name": "r²SCAN, from the Berry phases and stresses of strained cells, the Born charges and the vibrations at Γ, at 0 K", "program": "dft", "known_error": "In our tests of r²SCAN on three crystals like wurtzite, d₃₃ was 2 to 20% from the measured one, and a soft crystal's coefficients, or those whose electrons' and atoms' parts largely cancel, can be much further off."}, "notes": ["The coefficients are the independent ones of one domain, in Voigt's notation, with x along a and y in the plane of a and b. e is for a held strain, and d for a free crystal.", "The remaining notes are on the crystal's structure and ground state.", "The gap in r²SCAN is typically 20 to 30% too narrow, by our tests."], "values": {"largest_longitudinal_e_C_per_m2": 0.45, "largest_longitudinal_d_pC_per_N": 1.3, "largest_shear_d_pC_per_N": 2.4, "size_of_hydrostatic_d_pC_per_N": 0.0, "largest_longitudinal_g_mV_m_per_N": 15.4, "largest_thickness_coupling_k2_percent": 0.6, "largest_shear_thickness_coupling_k2_percent": 1.3, "largest_clamped_film_e31f_C_per_m2": 0.44, "largest_harvesting_figure_GPa": 2.4, "e_C_per_m2": {"e14": 0.44, "e36": 0.3}, "d_pC_per_N": {"d14": 2.4, "d36": 1.8}, "elastic_constants_GPa": {"C11": 330, "C12": 148, "C13": 172, "C33": 313, "C44": 184, "C66": 164}}, "structure": {"cell": {"a": 4.441, "c": 8.299}, "sites": [["Zn", "4a", 0, 0, 0], ["Si", "4b", 0, 0, 0.5], ["N", "8d", 0.3062, 0.25, 0.125]], "relaxed_in": "r²SCAN", "starting_structure": "a calculated one from the Alexandria database"}, "ground_state": {"method": "r²SCAN", "program": "dft", "energy_above_hull_meV_per_atom": 7, "magnetic_order": "none"}, "notes_on_the_results": {"notes": ["The longitudinal e is largest in size along (x, y, z) = (0.58, 0.58, 0.58), at +0.45 C/m². Of that, −0.95 comes from the electrons with the atoms held, and +1.40 from the atoms' shifts.", "A plate's most nearly longitudinal thickness vibration has a coupling k² of up to 0.6%, with the plate's normal along (x, y, z) = (0.59, 0.59, 0.56). Along it, the static permittivity with the cell held is 9.2, and the stiffness against stretching is 453 GPa. A shear thickness vibration's k² is up to 1.3%, with the normal along the lattice's [110]. Its motion is along (x, y, z) = (0.00, 0.00, 1.00), with an e of 0.44 C/m² in size and a stiffness at zero field of 184 GPa. The static permittivity along that normal is 9.2.", "In a film that its substrate holds in the plane, the transverse coefficient e₃₁,f, which is the charge on its faces for a stretch in the plane, is up to 0.44 C/m² in size, with the film's normal along a. With that normal, e₃₁,f is −0.44 C/m² for a stretch along (x, y, z) = (0.00, 0.71, −0.71), against +0.44 for one across that. Of the −0.44, +0.82 comes from the electrons with the atoms held, and −1.26 from the atoms' shifts. The harvesting figure e₃₁,f²/ε is up to 2.4 GPa, with the normal along a, where the film's relative permittivity is 9.2.", "In size, the largest longitudinal d is 1.3 pC/N, along (x, y, z) = (0.58, 0.58, 0.58). The largest voltage coefficient g of a plate with electrodes on its faces, which is d over the free crystal's permittivity, both along its normal, is 15.4 mV m/N, along (x, y, z) = (0.58, 0.58, 0.58). The largest shear coefficient of any cut is 2.4 pC/N in size, with the field along a, and the shear in the plane normal to the field. The crystal isn't polar, so an equal pressure on all sides gives no polarisation.", "The remaining notes are on the crystal's structure and ground state.", "The crystal lies 7 meV per atom above another structure of this formula, one from the Materials Project in space group Pna2_1."]}, "run_times": {"this_property": ["r²SCAN DFPT Γ-point phonons, permittivity and Born charges with their ground state (8 atoms, 5×5×5 k-mesh, further k-points of its own for the field's response): 27 s on 4 vCPUs (AMD EPYC).", "r²SCAN single point with Berry-phase polarisation, 5 runs (8 atoms, 6×6×6 k-mesh): 13 to 18 s each on 4 vCPUs (AMD EPYC), summing to 79 s.", "Together these used 7.1 vCPU-minutes."]}}